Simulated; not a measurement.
{"series": "added X (1.0 per nm², or 1/8 for each (1×1) cell of the unreconstructed face), on bare RuAl(110)", "what_changes": "the halogen X", "about": "These values are gathered from the members' own records, and the series may have further members that aren't given here. A pair of members is compared in the methods that have both. The methods disagree on it if two put it in opposite orders, each by more than any stated margin, and it's otherwise too close to tell if one is within that margin. Signs are counted likewise. A percentage is null where the mean size is within the margin. Agreement between methods doesn't show that they're right.", "quantities": [{"quantity": "the mean energy of 1/2 X₂(g) → X(surface), in eV", "methods_and_checks": ["r²SCAN+rVV10, on the lowest structures that a search on learned potentials and DFT's relaxations found. A mean or a change counts from the starting surface. RPBE and rev-vdW-DF2 are single points on the r²SCAN+rVV10 structures and lattice, and of those only rev-vdW-DF2 has dispersion. The cell keeps the untreated lattice, so a modified layer can be strained. Energies have no zero-point, thermal or spin–orbit terms, and none is a barrier. Against measurements, r²SCAN+rVV10 overbound atoms on metals by a mean 12% of their bonds (28% for halogens), where RPBE erred by 5%, and its shifts of levels were off by 38%. Both missed our marks."], "members": [{"member": "F", "note": "The added atoms lie on the surface, and break none of its back bonds. Its own record lists a doubt.", "r²SCAN+rVV10": -3.77, "RPBE": -3.11, "rev-vdW-DF2": -3.51}, {"member": "Cl", "note": "The added atoms lie on the surface, and break none of its back bonds. Its own record lists a doubt.", "r²SCAN+rVV10": -2.48, "RPBE": -1.81, "rev-vdW-DF2": -2.27}, {"member": "Br", "note": "The added atoms lie on the surface, and break none of its back bonds. Its own record lists a doubt.", "r²SCAN+rVV10": -2.35, "RPBE": -1.72, "rev-vdW-DF2": -2.16}, {"member": "I", "note": "The added atoms lie on the surface, and break none of its back bonds. Its own record lists a doubt.", "r²SCAN+rVV10": -2.32, "RPBE": -1.65, "rev-vdW-DF2": -2.13}], "agreement": {"margin": 0.03, "all methods": {"on_each_member's_sign": {"agree": 4, "disagree": 0}, "on_each_pair's_order": {"agree": 5, "disagree": 0, "too_close_to_tell": 1}}, "RPBE against r²SCAN+rVV10": {"on_each_member's_sign": {"agree": 4, "disagree": 0}, "on_each_pair's_order": {"agree": 5, "disagree": 0, "too_close_to_tell": 1}, "mean_difference": 0.657, "mean_absolute_difference_as_percent_of_the_mean_size": 24.1, "mean_absolute_difference_in_changes_between_members_as_percent_of_their_mean_size": 2.9}, "rev-vdW-DF2 against r²SCAN+rVV10": {"on_each_member's_sign": {"agree": 4, "disagree": 0}, "on_each_pair's_order": {"agree": 5, "disagree": 0, "too_close_to_tell": 1}, "mean_difference": 0.213, "mean_absolute_difference_as_percent_of_the_mean_size": 7.8, "mean_absolute_difference_in_changes_between_members_as_percent_of_their_mean_size": 5.1}}}, {"quantity": "the change of the work function, in eV", "methods_and_checks": ["r²SCAN+rVV10, on the lowest structures that a search on learned potentials and DFT's relaxations found. A mean or a change counts from the starting surface. RPBE and rev-vdW-DF2 are single points on the r²SCAN+rVV10 structures and lattice, and of those only rev-vdW-DF2 has dispersion. The cell keeps the untreated lattice, so a modified layer can be strained. Energies have no zero-point, thermal or spin–orbit terms, and none is a barrier. Against measurements, r²SCAN+rVV10 overbound atoms on metals by a mean 12% of their bonds (28% for halogens), where RPBE erred by 5%, and its shifts of levels were off by 38%. Both missed our marks."], "members": [{"member": "F", "note": "Its own record lists a doubt.", "r²SCAN+rVV10": 0.13, "RPBE": 0.13, "rev-vdW-DF2": 0.14}, {"member": "Cl", "note": "Its own record lists a doubt.", "r²SCAN+rVV10": 0.07, "RPBE": 0.07, "rev-vdW-DF2": 0.06}, {"member": "Br", "note": "Its own record lists a doubt.", "r²SCAN+rVV10": 0.06, "RPBE": 0.07, "rev-vdW-DF2": 0.05}, {"member": "I", "note": "Its own record lists a doubt.", "r²SCAN+rVV10": -0.05, "RPBE": -0.03, "rev-vdW-DF2": -0.06}], "agreement": {"margin": 0.03, "all methods": {"on_each_member's_sign": {"agree": 3, "disagree": 0, "too_close_to_tell": 1}, "on_each_pair's_order": {"agree": 5, "disagree": 0, "too_close_to_tell": 1}}, "RPBE against r²SCAN+rVV10": {"on_each_member's_sign": {"agree": 3, "disagree": 0, "too_close_to_tell": 1}, "on_each_pair's_order": {"agree": 5, "disagree": 0, "too_close_to_tell": 1}, "mean_difference": 0.0075, "mean_absolute_difference_as_percent_of_the_mean_size": 9.7, "mean_absolute_difference_in_changes_between_members_as_percent_of_their_mean_size": 12.7}, "rev-vdW-DF2 against r²SCAN+rVV10": {"on_each_member's_sign": {"agree": 4, "disagree": 0}, "on_each_pair's_order": {"agree": 5, "disagree": 0, "too_close_to_tell": 1}, "mean_difference": -0.005, "mean_absolute_difference_as_percent_of_the_mean_size": 12.9, "mean_absolute_difference_in_changes_between_members_as_percent_of_their_mean_size": 10.9}}}, {"quantity": "the energy to take off Ru(g), in eV", "methods_and_checks": ["r²SCAN+rVV10. Each value is one local removal from the lowest structure that a search found, with ligands from within 5 Å. What stays behind was only relaxed, so a value is an upper bound, and can jump by several eV between members with the atom that was within reach and how well its hole heals. All the methods share those structures, so their agreement doesn't make such a jump a trend in etching. None has been checked against a measurement. RPBE and rev-vdW-DF2 are single points on the r²SCAN+rVV10 structures and lattice, and of those only rev-vdW-DF2 has dispersion. The cell keeps the untreated lattice, so a modified layer can be strained. Energies have no zero-point, thermal or spin–orbit terms, and none is a barrier."], "members": [{"member": "F", "note": "Bonds cut: 6 Al–Ru and 1 Ru–F. Its own record lists a doubt.", "r²SCAN+rVV10": 6.73, "RPBE": 6.06, "rev-vdW-DF2": 7.12}, {"member": "Cl", "note": "Bonds cut: 6 Al–Ru and 1 Ru–Cl. Its own record lists a doubt.", "r²SCAN+rVV10": 7.1, "RPBE": 6.4, "rev-vdW-DF2": 7.48}, {"member": "Br", "note": "Bonds cut: 6 Al–Ru and 1 Ru–Br. Its own record lists a doubt.", "r²SCAN+rVV10": 7.24, "RPBE": 6.57, "rev-vdW-DF2": 7.63}, {"member": "I", "note": "Bonds cut: 6 Al–Ru and 1 Ru–I. Its own record lists a doubt.", "r²SCAN+rVV10": 7.46, "RPBE": 6.76, "rev-vdW-DF2": 7.82}], "agreement": {"margin": 0.03, "all methods": {"on_each_member's_sign": {"agree": 4, "disagree": 0}, "on_each_pair's_order": {"agree": 6, "disagree": 0}}, "RPBE against r²SCAN+rVV10": {"on_each_member's_sign": {"agree": 4, "disagree": 0}, "on_each_pair's_order": {"agree": 6, "disagree": 0}, "mean_difference": -0.685, "mean_absolute_difference_as_percent_of_the_mean_size": 9.6, "mean_absolute_difference_in_changes_between_members_as_percent_of_their_mean_size": 5.2}, "rev-vdW-DF2 against r²SCAN+rVV10": {"on_each_member's_sign": {"agree": 4, "disagree": 0}, "on_each_pair's_order": {"agree": 6, "disagree": 0}, "mean_difference": 0.38, "mean_absolute_difference_as_percent_of_the_mean_size": 5.3, "mean_absolute_difference_in_changes_between_members_as_percent_of_their_mean_size": 4.3}}}]}